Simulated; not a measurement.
{"formula": "Na2HfI6", "space_group": "R-3", "property": "spin–orbit splittings at the band edges", "method": {"name": "r²SCAN with spin–orbit coupling", "program": "dft", "known_error": "In our tests on 11 semiconductors with no atom heavier than tellurium, r²SCAN's split-off energies were typically 5% under the measured ones (in Carrier and Wei, arXiv:cond-mat/0403409), while its gaps are usually too narrow, and its spin splittings have had only one test against measurement (Sakano et al., arXiv:1205.3005)."}, "notes": ["The bands, and so the gap, were made self-consistent with spin–orbit coupling, with no atom moved.", "The crystal has an inversion, which with time reversal keeps every level twofold, so no band's spins are split.", "Coordinates of k are in the reciprocal axes of the conventional cell.", "The remaining notes are on the crystal's structure and ground state.", "The gap of a halide in r²SCAN+rVV10 is typically 25 to 35% too narrow, by our tests.", "With spin–orbit coupling a gap in r²SCAN+rVV10 is usually too narrow, so it needn't be nearer the real one than the gap without."], "caution": "Some of these results are doubtful; see the notes after them.", "structure": {"cell": {"a": 7.594, "c": 20.243}, "sites": [["Na", "6c", 0, 0, 0.3275], ["Hf", "3a", 0, 0, 0], ["I", "18f", 0.0124, 0.3091, 0.0837]], "relaxed_in": "r²SCAN+rVV10", "starting_structure": "a calculated one, made by putting other elements into a structure from the Materials Project or the Crystallography Open Database and relaxing it with the learned potential PET-OMat"}, "values": {"r²SCAN_gap_without_the_coupling_eV": 2.5, "r²SCAN_gap_with_the_coupling_eV": 2.17, "valence_top_at": "Γ", "conduction_bottom_at": "zone-boundary point k = (0.5, 0, 0.5)", "valence_spin_splitting_meV": 0, "valence_spin_splitting_coefficient_α_eV_Å": 0, "conduction_spin_splitting_meV": 0, "conduction_spin_splitting_coefficient_α_eV_Å": 0}, "ground_state": {"method": "r²SCAN+rVV10", "program": "dft", "energy_above_hull_meV_per_atom": 0, "magnetic_order": "none"}, "notes_on_the_results": {"notes": ["Without the coupling, the valence edge at Γ has three levels within 213 meV. With it, the second pair of levels there lies 160 meV lower than the first, and the third 582 meV lower. The closest fit to one threefold level has a split-off energy of 476 meV. That doesn't count as a value, since without the coupling another level lies only 266 meV beyond them, and may be among those pairs.", "Without the coupling, the conduction edge isn't a threefold level that lies clear of the other bands, so it gets no split-off energy."]}, "run_times": {"this_property": ["r²SCAN single point, 2 runs (9 atoms): 9 s (3×3×3 k-mesh) and 26 s (5×5×5 k-mesh) on 4 vCPUs (Intel Xeon).", "r²SCAN single point with band energies, 2 runs (9 atoms, 3×3×3 k-mesh): 17 s (bands at 25 k-points) and 26 s (bands at 51 k-points) on 4 vCPUs (Intel Xeon).", "r²SCAN+SOC single point with band energies (9 atoms, 3×3×3 k-mesh, with a search for the band edges over many further k-points): 8 s on 16 vCPUs (Intel Xeon).", "Together these used 7.3 vCPU-minutes."]}}